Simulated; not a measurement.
{"material": "amorphous SiO₂/largely crystalline HfO₂ with an oxide layer of 75% Ti and 25% V", "family": "dipole layers between amorphous silica and largely crystalline hafnia", "design": {"dopant": "V", "codopant": "Ti", "share": 75}, "added_cations_1e14_per_cm2": {"Ti": 5.44, "V": 1.81}, "method": "Learned potentials made this structure. NEP89 quenched the two films, and PET-MAD relaxed them, and then, with every mass set to 25 u, melted the middle of the stack at 5000 K, held it at 3200 K for 4.5 ps, cooled it to 1400 K in 9 ps and then to 100 K, and relaxed it. r²SCAN at 500 eV (PAW, Γ point, dipole correction) then relaxed it for up to 12 steps, towards 0.12 eV/Å. Atoms tagged 0 stayed where the potentials put them, and those tagged 2 moved as one body. The undoped stacks' and crystalline oxides' values were calculated beforehand in the DFT code, with the same PAW files. A threshold shift is the vacuum step of a blank, which is the same stack with a layer of HfO₂, less this stack's.", "check_against_measurements": "This method missed its check: for six elements, differences between mean shifts were 0.32 V off, where 0.25 was allowed and predicting no change gives 0.44. That supports a large change's direction, and not its size. The other quantities are unchecked. Measured with Ti alone, in other stacks: about +0.25 V for 1 nm of its oxide (Maeng et al., Applied Physics Letters 96, 082905, 2010). No measured shift was compared for V.", "limits": "There is no silicon channel, gate metal or fixed charge, and the layer was put at the interface by hand. The potentials have no explicit long-range electrostatics. PET-MAD's energies favour large dipoles more than r²SCAN's do, so it probably exaggerates differences between layers. The slab's free faces can set its gap. The melt's height is fixed by an assumed volume for each oxide, which the added thickness mostly repeats.", "note": "This is one small glass. Its step scatters from glass to glass by 0.6 to 1.2 V, depending on the layer, so only the mean of many is a prediction. A state's shares are as the DFT code divides it among the atoms, and another division would give other shares.", "zero_of_the_shifts": "The blank only adds HfO₂ to HfO₂, which should shift nothing, yet its vacuum step lies 0.26 ± 0.05 V from that of the stack with no layer, for an unknown cause. So the zero of these shifts is unsure by about that much, and those from the blank were mostly more negative than the measured ones. This layer's mean shift is negative from the blank and positive from the stack with no layer, so the calculation doesn't show which way it moves a threshold.", "threshold_shift_of_all_cells_V": {"mean": -0.18, "standard_error": 0.066, "cells": 126, "mean_from_the_stack_with_no_layer": 0.095}, "r2SCAN": {"vacuum_step_hafnia_less_silica_eV": -1.514, "slab_gap_eV": 2.827, "highest_filled_state_shares": {"Si": 0.0, "O": 0.95, "Hf": 0.04, "Ti": 0.0, "V": 0.0}, "lowest_empty_state_shares": {"Si": 0.01, "O": 0.28, "Hf": 0.01, "Ti": 0.1, "V": 0.6}, "threshold_shift_V": -0.087, "largest_force_left_eV_per_angstrom": 0.097, "dopants": {"Ti": {"effective_coordination_number": 4.31, "oxygen_bond_angstrom": 1.863, "share_of_its_oxygens_on_Si": 0.28, "share_of_its_oxygens_on_Hf": 0.68}, "V": {"effective_coordination_number": 3.79, "oxygen_bond_angstrom": 1.699, "share_of_its_oxygens_on_Si": 0.25, "share_of_its_oxygens_on_Hf": 0.5}}, "Si_O_Si_bridges": 42, "oxygens_on_one_Si": 12, "O_O_bonds": 0}, "structure_from_the_learned_potentials": {"cell_angstrom": [10.5, 10.5, 29.0], "elements": "Si Si Si Si O Si O O O O O O O O Si O Si O O O O Si Si O Si O Si Si O Si O Si O O Si O O Si Si O Si O O O Si O Si O O O O O O O O Si O O O Si O O O O O O Si O O O Si O O O O Hf Hf Hf O O Hf O Hf O Hf O O Hf O O Hf Hf O O Hf Hf O O Hf Hf O O O O Hf O O Hf O Hf O O Hf O O O O O O O Hf O O O O Hf Hf O O O O O Hf Hf O O O O O O O O Hf Hf Ti O O O O O O Ti V O O O O O V O Ti Ti O O Ti O Ti O O", "tags": "1011010101001010100110011001000000101001000111001101111100101101010111101222222221111221111221211111112211122121212122121112112122111222121222221111111111111111111111111", "positions_angstrom": [[5.359, 1.051, 10.914], [0.029, 0.477, 6.176], [2.999, 3.791, 12.18], [1.315, 1.207, 9.797], [0.359, 4.674, 5.537], [9.465, 2.555, 10.967], [9.82, 3.483, 7.559], [9.353, 0.985, 11.403], [0.684, 6.24, 7.747], [6.909, 0.96, 11.243], [0.181, 1.954, 5.525], [3.672, 9.9, 7.829], [0.143, 7.8, 9.862], [10.15, 7.222, 5.548], [4.576, 3.792, 9.523], [7.643, 7.976, 5.626], [10.311, 6.286, 9.162], [6.54, 6.491, 7.424], [8.519, 3.264, 5.256], [4.956, 10.334, 9.957], [2.451, 0.847, 10.845], [5.299, 6.483, 8.436], [2.772, 0.63, 7.227], [1.688, 4.617, 12.555], [8.145, 10.493, 11.022], [7.267, 3.893, 7.479], [9.726, 9.904, 8.697], [0.78, 5.79, 11.944], [4.418, 3.445, 7.928], [9.18, 8.419, 6.053], [9.658, 9.838, 5.377], [4.358, 3.107, 6.357], [4.987, 6.878, 5.345], [2.139, 1.494, 8.455], [8.491, 3.106, 13.841], [1.559, 10.446, 6.385], [4.746, 3.5, 15.727], [0.732, 6.16, 6.117], [6.57, 6.749, 5.836], [5.096, 7.934, 9.117], [3.713, 6.039, 6.008], [9.44, 8.628, 7.672], [3.912, 6.239, 7.612], [5.281, 2.503, 10.2], [4.083, 9.199, 9.236], [1.217, 9.359, 12.208], [8.556, 4.02, 8.434], [9.779, 0.637, 7.621], [4.615, 0.771, 12.336], [6.85, 10.198, 14.125], [2.232, 6.563, 5.615], [0.461, 2.491, 10.297], [5.372, 5.236, 9.512], [8.021, 9.182, 11.924], [8.479, 3.137, 9.801], [7.915, 9.125, 13.522], [7.074, 5.351, 5.186], [8.817, 5.601, 8.756], [9.148, 3.338, 12.353], [9.993, 3.36, 5.948], [0.18, 5.351, 10.472], [2.61, 2.39, 12.918], [3.708, 4.437, 5.66], [0.519, 10.264, 9.615], [3.584, 1.677, 6.268], [10.238, 6.175, 13.111], [7.146, 3.866, 5.854], [3.298, 3.939, 10.57], [2.74, 8.747, 10.016], [8.353, 9.974, 9.521], [1.415, 8.363, 10.88], [5.812, 2.971, 5.624], [0.833, 0.497, 20.264], [0.78, 6.643, 23.762], [7.783, 6.642, 23.754], [4.283, 0.024, 22.284], [6.032, 2.688, 23.384], [7.782, 0.026, 22.286], [6.032, 4.159, 21.992], [9.535, 6.687, 21.799], [9.532, 2.688, 23.391], [7.804, 0.273, 20.084], [2.51, 0.598, 16.254], [4.532, 0.566, 15.858], [4.531, 3.824, 17.84], [6.034, 6.686, 21.799], [9.533, 4.159, 22.0], [10.034, 5.876, 15.085], [6.364, 8.337, 18.98], [4.309, 5.343, 20.186], [7.958, 9.566, 18.437], [7.783, 5.274, 22.281], [7.778, 3.836, 23.812], [9.142, 8.078, 18.89], [0.783, 5.276, 22.287], [9.691, 1.607, 19.627], [6.01, 0.166, 18.081], [7.679, 5.629, 20.169], [2.529, 1.504, 19.625], [4.434, 9.385, 18.4], [9.032, 2.562, 17.646], [0.758, 5.585, 20.193], [2.529, 1.439, 21.802], [2.531, 9.412, 22.0], [9.617, 1.046, 16.311], [4.339, 4.293, 12.998], [8.958, 1.756, 14.565], [0.78, 0.026, 22.287], [6.034, 1.436, 21.801], [5.882, 6.542, 19.642], [2.529, 6.69, 21.803], [9.453, 9.228, 14.048], [4.282, 5.274, 22.283], [9.155, 5.095, 18.116], [4.284, 6.641, 23.757], [6.062, 5.291, 18.042], [9.531, 9.41, 21.995], [4.283, 3.833, 23.81], [4.374, 0.14, 20.115], [6.033, 9.408, 21.995], [6.063, 1.562, 19.625], [0.884, 2.748, 19.075], [1.128, 7.549, 15.061], [0.782, 1.393, 23.762], [1.569, 7.195, 18.031], [9.486, 6.349, 19.59], [2.532, 2.688, 23.387], [8.554, 6.887, 16.044], [7.781, 9.084, 23.812], [0.779, 9.086, 23.813], [2.987, 2.432, 17.358], [7.882, 2.863, 19.916], [2.553, 6.233, 19.57], [2.531, 7.938, 23.388], [4.283, 9.083, 23.811], [0.782, 3.836, 23.814], [0.585, 10.108, 15.872], [7.782, 1.393, 23.761], [3.204, 8.904, 16.627], [4.282, 1.391, 23.756], [2.532, 4.16, 21.998], [9.532, 1.439, 21.805], [6.033, 7.936, 23.384], [9.531, 7.937, 23.385], [6.159, 10.293, 15.815], [0.937, 2.058, 16.236], [3.974, 7.691, 19.321], [2.338, 10.402, 14.239], [0.811, 4.857, 16.226], [4.322, 2.674, 19.58], [2.69, 0.069, 18.243], [7.835, 3.845, 18.369], [5.452, 4.073, 14.336], [7.957, 10.316, 16.505], [3.445, 6.31, 16.26], [2.683, 4.694, 18.262], [1.823, 6.984, 11.636], [7.258, 7.688, 13.882], [2.316, 7.425, 16.482], [5.921, 8.512, 16.272], [2.837, 0.649, 12.581], [6.879, 7.08, 15.508], [6.816, 3.123, 13.785], [6.032, 5.559, 14.867], [1.352, 3.531, 17.361], [8.852, 4.366, 14.762], [0.756, 9.206, 14.219], [6.287, 2.753, 17.932], [9.706, 0.201, 18.257]]}, "structure_after_r2SCAN": {"cell_angstrom": [10.5, 10.5, 29.0], "elements": "Si Si Si Si O Si O O O O O O O O Si O Si O O O O Si Si O Si O Si Si O Si O Si O O Si O O Si Si O Si O O O Si O Si O O O O O O O O Si O O O Si O O O O O O Si O O O Si O O O O Hf Hf Hf O O Hf O Hf O Hf O O Hf O O Hf Hf O O Hf Hf O O Hf Hf O O O O Hf O O Hf O Hf O O Hf O O O O O O O Hf O O O O Hf Hf O O O O O Hf Hf O O O O O O O O Hf Hf Ti O O O O O O Ti V O O O O O V O Ti Ti O O Ti O Ti O O", "tags": "1011010101001010100110011001000000101001000111001101111100101101010111101222222221111221111221211111112211122121212122121112112122111222121222221111111111111111111111111", "positions_angstrom": [[5.445, 1.074, 10.875], [0.029, 0.477, 6.176], [3.059, 3.714, 12.166], [1.341, 1.171, 9.796], [0.359, 4.674, 5.537], [9.536, 2.57, 10.929], [9.82, 3.483, 7.559], [9.395, 1.014, 11.391], [0.684, 6.24, 7.747], [6.952, 0.837, 11.288], [0.181, 1.954, 5.525], [3.672, 9.9, 7.829], [0.137, 7.762, 9.847], [10.15, 7.222, 5.548], [4.639, 3.762, 9.506], [7.643, 7.976, 5.626], [10.317, 6.255, 9.156], [6.54, 6.491, 7.424], [8.519, 3.264, 5.256], [4.933, 10.329, 10.007], [2.474, 0.79, 10.837], [5.299, 6.483, 8.436], [2.772, 0.63, 7.227], [1.798, 4.61, 12.524], [8.235, 10.464, 11.025], [7.267, 3.893, 7.479], [9.726, 9.904, 8.697], [0.833, 5.738, 11.923], [4.418, 3.445, 7.928], [9.18, 8.419, 6.053], [9.658, 9.838, 5.377], [4.358, 3.107, 6.357], [4.987, 6.878, 5.345], [2.139, 1.494, 8.455], [8.683, 3.057, 13.771], [1.559, 10.446, 6.385], [5.02, 3.389, 15.598], [0.732, 6.16, 6.117], [6.57, 6.749, 5.836], [5.117, 7.942, 9.11], [3.713, 6.039, 6.008], [9.44, 8.628, 7.672], [3.912, 6.239, 7.612], [5.457, 2.495, 10.099], [4.093, 9.198, 9.233], [1.163, 9.289, 12.124], [8.556, 4.02, 8.434], [9.779, 0.637, 7.621], [4.699, 1.007, 12.315], [7.11, 10.106, 13.963], [2.232, 6.563, 5.615], [0.518, 2.481, 10.258], [5.377, 5.235, 9.512], [8.309, 9.097, 11.846], [8.505, 3.133, 9.799], [8.158, 8.979, 13.437], [7.074, 5.351, 5.186], [8.817, 5.601, 8.756], [9.328, 3.391, 12.306], [9.993, 3.36, 5.948], [0.217, 5.313, 10.452], [2.568, 2.362, 12.955], [3.708, 4.437, 5.66], [0.53, 10.24, 9.602], [3.584, 1.677, 6.268], [10.311, 6.088, 13.125], [7.146, 3.866, 5.854], [3.355, 3.793, 10.552], [2.745, 8.703, 9.974], [8.352, 10.012, 9.497], [1.419, 8.308, 10.825], [5.812, 2.971, 5.624], [1.271, 0.28, 19.977], [1.229, 6.408, 23.469], [8.232, 6.408, 23.462], [4.732, -0.211, 21.991], [6.481, 2.453, 23.092], [8.232, -0.209, 21.993], [6.482, 3.924, 21.699], [9.984, 6.452, 21.506], [9.981, 2.453, 23.098], [8.226, 0.055, 19.809], [2.858, 0.41, 16.051], [4.847, 0.473, 15.641], [4.913, 3.688, 17.694], [6.483, 6.452, 21.506], [9.982, 3.924, 21.708], [10.234, 5.742, 15.105], [6.8, 8.175, 18.726], [4.762, 5.114, 19.857], [8.401, 9.36, 18.163], [8.232, 5.039, 21.989], [8.228, 3.601, 23.519], [9.605, 7.913, 18.69], [1.232, 5.041, 21.994], [10.13, 1.405, 19.375], [6.416, 0.038, 17.797], [8.124, 5.374, 19.832], [2.955, 1.315, 19.34], [4.869, 9.179, 18.106], [9.474, 2.412, 17.409], [1.192, 5.363, 19.912], [2.978, 1.204, 21.509], [2.98, 9.177, 21.708], [9.97, 0.883, 16.059], [4.454, 4.156, 12.908], [9.208, 1.684, 14.404], [1.23, -0.209, 21.995], [6.483, 1.201, 21.509], [6.319, 6.365, 19.342], [2.978, 6.455, 21.511], [9.657, 9.04, 14.045], [4.732, 5.04, 21.99], [9.582, 4.983, 17.745], [4.733, 6.406, 23.465], [6.408, 5.223, 17.686], [9.981, 9.175, 21.703], [4.732, 3.598, 23.517], [4.838, -0.086, 19.838], [6.482, 9.173, 21.702], [6.5, 1.368, 19.369], [1.288, 2.569, 18.867], [1.381, 7.36, 14.919], [1.231, 1.158, 23.47], [1.93, 7.011, 17.821], [9.938, 6.151, 19.292], [2.981, 2.453, 23.095], [8.721, 6.842, 15.96], [8.23, 8.85, 23.519], [1.228, 8.851, 23.52], [3.354, 2.23, 17.223], [8.344, 2.664, 19.67], [2.978, 6.054, 19.301], [2.98, 7.703, 23.096], [4.732, 8.848, 23.519], [1.232, 3.601, 23.522], [0.911, 9.952, 15.675], [8.232, 1.158, 23.468], [3.518, 8.743, 16.359], [4.731, 1.156, 23.464], [2.982, 3.926, 21.706], [9.981, 1.204, 21.512], [6.482, 7.702, 23.092], [9.98, 7.702, 23.092], [6.477, 10.224, 15.657], [1.324, 1.879, 16.003], [4.423, 7.484, 19.027], [2.654, 10.14, 14.053], [1.163, 4.664, 16.001], [4.754, 2.462, 19.37], [3.116, -0.149, 18.008], [8.288, 3.672, 18.129], [5.649, 3.959, 14.173], [8.332, 10.152, 16.264], [3.793, 6.17, 15.995], [3.063, 4.53, 17.997], [1.854, 6.949, 11.601], [7.427, 7.578, 13.792], [2.649, 7.264, 16.251], [6.139, 8.449, 16.142], [2.96, 0.676, 12.549], [7.049, 6.947, 15.416], [7.022, 3.014, 13.651], [6.244, 5.45, 14.616], [1.718, 3.347, 17.129], [9.015, 4.26, 14.782], [0.978, 9.007, 14.054], [6.717, 2.655, 17.732], [10.108, 0.031, 17.986]]}, "run_times": ["melt and quench of 2 cells with the learned potential PET-MAD, 64 runs (169 atoms): 1,965 to 6,290 s each on 4 vCPUs (AMD EPYC, Intel Xeon).", "r²SCAN relaxation, 128 runs (169 atoms): 113 to 1,026 s each on 16 vCPUs (AMD EPYC, Intel Xeon).", "HSE06 single point, 4 runs (169 atoms): 698 to 1,092 s each on 16 vCPUs (AMD EPYC, Intel Xeon)."]}